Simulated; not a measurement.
{"material": "amorphous Ge₂₀S₆₈Te₁₂", "family": "infrared chalcogenide glasses", "design": {"base": "S", "second": "Te", "second_percent": 12, "third": "Ge", "third_percent": 20, "fourth": null, "fourth_percent": 0}, "nominal_atomic_percent": {"Ge": 20.0, "S": 68.0, "Te": 12.0}, "method": "One cell of this glass, which learned potentials quenched from the melt and DFT then relaxed. One cell's values scatter about the glass's. The melts were cooled under a load, which was chosen to bring six trial glasses near their measured densities. So fast a quench leaves more disorder than a real glass has, and the composition may really crystallise or unmix. VASP then calculated the cells in r²SCAN+rVV10 at one k-point, without spin. A cell counts as relaxed if no force is over 0.15 eV/Å. A learned potential proposes how the ions follow a strain or a field, and directions in which it slides are pinned. That can leave one cell's modulus a fifth too high. The moduli are Voigt's averages, an upper bound. Neighbours are counted within 0.4 Å of the sum of their covalent radii but not across four-membered rings, and their means are over the atoms. The mean bond length averages each kind of bond's median. The formation energy is from the elements' crystals and molecules, whose runs had their own cutoff and k-meshes, with no correction. The electrons' responses are plain r²SCAN's. The spectrum is of independent electrons on a finer mesh, with the empty bands raised by HSE06's shift. Tauc's line is fitted where α is 100,000 to 400,000 per cm. The index is at 1550 nm, from that spectrum alone. The index leaves out the defects' absorption, below the Tauc gap or under 0.25 eV in r²SCAN. A nearly gapless cell's index can be a fifth from the others'.", "check_against_measurements": {"summary": "Against measurements on chalcogenide films and glasses, this method's mean error, and its root-mean-square error in a change, were: density 3% low and 4% (32 cases, and 1 with no value); Young's modulus 14% low and 20% (32 cases); index 7% high and 11% (18 cases); dielectric constant κ 4% high and 24% (8 cases, and 2 with no value); Tauc gap 22% low and 29% (27 cases). Over amorphous materials of all sorts, they were 1% high and 2% for 50 bond lengths, and 1% high and 13% for 53 coordination numbers. Between like materials the Tauc gap did no better than predicting no change. There were too few cases to judge dielectric constant κ. No formation energy or thermal conductivity was compared.", "properties": {"density": {"bar": "met", "least_change_taken_as_resolved": "10%"}, "Young's modulus": {"bar": "missed, with an error in a change of 20%, against a bar of 13% and 44% for predicting no change", "least_change_taken_as_resolved": "22%"}, "refractive index": {"bar": "missed, with an error in a change of 11%, against a bar of 3.5% and 22% for predicting no change", "least_change_taken_as_resolved": "13%"}, "mean bond length": {"bar": "missed, with an error in a change of 2.7% among films, against a bar of 2% and 22% for predicting no change", "least_change_taken_as_resolved": "4%"}, "mean coordination number": {"bar": "missed, with an error in a change of 13% (15% among films), against a bar of 10% and 69% for predicting no change", "least_change_taken_as_resolved": "17%"}}, "failed": {"Tauc gap, between like materials": "an error in a change of 29%, against a bar of 9% and 24% for predicting no change"}}, "atoms_in_the_cell": {"Ge": 20, "S": 68, "Te": 12}, "density_g_per_cm3": 2.922, "youngs_modulus_gpa": 11.064, "mean_coordination": 2.42, "mean_bond_length_angstrom": 2.258, "formation_energy_ev_per_atom": -0.127, "refractive_index": 2.281, "tauc_gap_ev": 1.594, "bulk_modulus_gpa": 9.139, "shear_modulus_gpa": 4.261, "hse06_gap_between_levels_at_gamma_ev": 0.514, "failures": ["It gave no response to a field. Its ε∞ was very uneven or far too large, as a level in the gap can make it, and is left out."], "structure_from_the_learned_potential": {"cubic_cell_side_angstrom": 14.338, "positions_angstrom": {"Ge": [[3.741, 3.095, 1.003], [9.954, 5.96, 2.037], [12.999, 11.146, 10.136], [5.485, 11.805, 0.684], [2.7, 1.377, 8.805], [7.55, 14.17, 9.948], [6.447, 12.333, 11.801], [2.501, 9.096, 6.99], [6.594, 9.755, 3.361], [13.904, 14.193, 8.689], [9.456, 11.361, 10.468], [6.178, 0.753, 1.668], [0.486, 7.678, 13.745], [1.001, 2.197, 13.855], [13.848, 13.777, 12.188], [6.97, 4.008, 1.608], [5.404, 2.402, 9.211], [12.937, 7.708, 10.935], [14.075, 3.136, 7.786], [4.652, 12.87, 3.787]], "S": [[12.659, 7.593, 3.346], [11.948, 5.513, 7.278], [1.675, 7.084, 11.948], [1.319, 0.044, 13.323], [13.227, 13.586, 4.31], [2.165, 8.494, 9.101], [6.523, 11.781, 4.342], [9.566, 7.343, 13.401], [8.805, 9.391, 3.536], [1.355, 6.486, 2.334], [3.799, 7.27, 9.14], [0.156, 5.875, 0.746], [4.104, 1.138, 10.517], [6.057, 12.508, 9.593], [2.824, 7.584, 1.438], [13.289, 1.208, 7.038], [9.261, 0.742, 6.049], [11.324, 11.06, 11.607], [12.387, 9.528, 3.818], [8.034, 10.819, 12.121], [7.235, 0.05, 12.133], [11.72, 0.561, 3.856], [5.27, 0.668, 3.709], [4.437, 10.187, 7.09], [11.959, 13.65, 13.406], [7.17, 13.211, 1.004], [3.288, 4.675, 13.844], [0.331, 11.843, 11.426], [12.741, 12.336, 8.265], [4.79, 1.364, 0.044], [13.403, 9.156, 9.261], [4.648, 11.773, 12.952], [13.025, 8.678, 12.967], [10.978, 6.84, 10.501], [6.395, 9.82, 1.11], [5.569, 7.252, 11.942], [9.44, 9.717, 8.965], [7.851, 5.669, 2.83], [2.26, 7.448, 5.477], [5.078, 4.298, 10.36], [2.345, 3.416, 12.534], [5.144, 8.322, 4.115], [13.226, 0.831, 10.551], [13.776, 6.143, 6.654], [9.562, 13.361, 9.477], [9.88, 14.089, 4.375], [8.867, 4.45, 6.848], [1.894, 11.27, 4.676], [13.243, 2.802, 13.413], [0.17, 4.344, 5.914], [3.679, 12.181, 1.901], [2.964, 12.991, 5.238], [11.044, 6.424, 3.973], [0.98, 10.605, 6.362], [1.744, 13.74, 8.475], [4.235, 2.066, 7.309], [4.952, 4.008, 2.624], [10.162, 7.908, 0.905], [6.962, 4.751, 7.576], [6.941, 4.487, 13.788], [10.593, 4.325, 0.841], [1.688, 9.12, 0.621], [0.157, 6.073, 10.982], [8.004, 2.042, 1.719], [1.375, 3.106, 9.278], [12.498, 4.326, 8.887], [7.514, 1.761, 8.887], [1.689, 2.431, 1.635]], "Te": [[10.899, 5.445, 12.642], [8.001, 10.63, 7.204], [8.701, 2.939, 4.995], [3.586, 5.562, 6.128], [6.138, 6.669, 5.829], [5.753, 8.63, 8.441], [12.193, 1.221, 0.541], [6.838, 5.979, 10.166], [13.909, 12.551, 2.212], [9.136, 8.522, 5.727], [6.414, 6.818, 14.121], [11.834, 10.902, 1.798]]}}, "structure_relaxed_by_dft": {"cubic_cell_side_angstrom": 14.316, "positions_angstrom": {"Ge": [[3.687, 3.098, 0.995], [9.849, 5.962, 1.971], [13.016, 11.106, 10.098], [5.495, 11.766, 0.691], [2.749, 1.397, 8.907], [7.554, 14.182, 9.913], [6.436, 12.35, 11.782], [2.528, 9.002, 6.954], [6.678, 9.715, 3.286], [13.947, 14.157, 8.702], [9.46, 11.348, 10.417], [6.107, 0.76, 1.671], [0.444, 7.729, 13.706], [0.91, 2.271, 13.841], [13.783, 13.757, 12.178], [6.881, 4.016, 1.641], [5.47, 2.484, 9.258], [12.921, 7.659, 10.873], [14.121, 3.106, 7.807], [4.627, 12.761, 3.806]], "S": [[12.602, 7.449, 3.351], [11.972, 5.417, 7.226], [1.676, 7.096, 11.944], [1.268, 0.112, 13.289], [13.162, 13.441, 4.283], [2.208, 8.365, 9.07], [6.558, 11.724, 4.311], [9.459, 7.232, 13.29], [8.895, 9.423, 3.513], [1.3, 6.57, 2.324], [3.941, 7.294, 9.232], [0.146, 5.912, 0.712], [4.193, 1.212, 10.595], [6.014, 12.556, 9.58], [2.741, 7.694, 1.456], [13.479, 1.154, 6.963], [9.132, 0.674, 5.915], [11.326, 11.066, 11.563], [12.354, 9.41, 3.702], [8.021, 10.812, 12.063], [7.296, 0.073, 12.115], [11.76, 0.559, 3.884], [5.169, 0.61, 3.699], [4.467, 10.1, 6.99], [11.857, 13.718, 13.348], [7.142, 13.217, 1.015], [3.267, 4.698, 13.83], [0.34, 11.826, 11.42], [12.782, 12.31, 8.225], [4.727, 1.35, 0.031], [13.446, 9.123, 9.213], [4.633, 11.793, 12.942], [12.929, 8.661, 12.894], [10.986, 6.767, 10.422], [6.577, 9.852, 1.022], [5.491, 7.244, 12.011], [9.467, 9.704, 8.906], [7.757, 5.677, 2.849], [2.313, 7.371, 5.427], [5.224, 4.311, 10.522], [2.294, 3.464, 12.519], [5.202, 8.256, 3.951], [13.123, 0.799, 10.52], [13.785, 6.096, 6.633], [9.541, 13.328, 9.38], [9.848, 14.12, 4.227], [8.853, 4.456, 6.787], [1.659, 11.411, 4.778], [13.119, 2.866, 13.49], [0.292, 4.311, 5.949], [3.674, 11.976, 1.948], [2.944, 12.967, 5.278], [10.918, 6.373, 3.944], [0.986, 10.552, 6.501], [1.83, 13.705, 8.644], [4.247, 2.153, 7.384], [4.866, 3.963, 2.671], [10.052, 7.882, 0.796], [6.963, 4.812, 7.558], [6.797, 4.491, 13.815], [10.421, 4.278, 0.786], [1.593, 9.213, 0.617], [0.189, 6.05, 10.977], [7.929, 2.054, 1.76], [1.367, 3.078, 9.396], [12.505, 4.267, 8.867], [7.56, 1.801, 8.849], [1.638, 2.446, 1.644]], "Te": [[10.903, 5.411, 12.613], [8.132, 10.682, 7.117], [8.558, 2.931, 4.971], [3.656, 5.534, 6.201], [6.176, 6.686, 5.784], [5.831, 8.65, 8.422], [12.208, 1.17, 0.633], [6.888, 6.104, 10.264], [13.863, 12.455, 2.157], [9.188, 8.503, 5.681], [6.268, 6.833, 14.215], [11.846, 10.767, 1.658]]}}, "run_times": ["melt and quench on a learned NEP in LAMMPS, and an anneal on PET-MAD-S 1.6, 6 runs (100 atoms): 1,073 to 1,387 s each on 4 vCPUs (AMD EPYC).", "r²SCAN+rVV10 relaxation in VASP, 6 runs (100 atoms): 364 to 1,328 s each on 16 vCPUs (AMD EPYC).", "r²SCAN response to a field in VASP, 4 runs (100 atoms): 2,244 to 4,289 s each on 16 vCPUs (AMD EPYC, Intel Xeon).", "r²SCAN+rVV10 force constants in VASP, 4 runs (100 atoms): 827 to 1,021 s each on 16 vCPUs (AMD EPYC).", "r²SCAN+rVV10 elastic constants in VASP, 6 runs (100 atoms): 718 to 1,726 s each on 16 vCPUs (AMD EPYC, Intel Xeon).", "HSE06 levels in VASP, 4 runs (100 atoms): 184 to 259 s each on 16 vCPUs (AMD EPYC, Intel Xeon).", "r²SCAN optical spectrum in VASP, 4 runs (100 atoms): 576 to 888 s each on 16 vCPUs (AMD EPYC, Intel Xeon)."]}